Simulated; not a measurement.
{"formula": "Sn2SbSe3", "space_group": "Immm", "property": "electric field gradients and quadrupole couplings", "method": {"name": "r²SCAN+rVV10", "program": "dft", "known_error": "In our tests on 74 crystals, 83 quadrupole couplings of various elements lay typically 10% from the measured ones, and within 25% four times in five, though small ones can be far off."}, "notes": ["The gradients are for atoms at rest. Vzz is the tensor's principal value of largest size. A coupling is the size of eQVzz/h, for the isotope's tabulated quadrupole moment Q (Stone, IAEA, INDC(NDS)-0833, 2021). A site's number counts its element's sites in the structure's order.", "Spin–orbit coupling is left out, which can move the gradients at and beside Sn and Sb. In our tests it moved some heavy elements' by next to nothing, and Bi's in Bi₂Se₃ by over half."], "caution": "Some of these results are doubtful; see the notes after them.", "values": {"sites": {"Sn": {"Vzz_1e21_V_per_m2": -2.98, "asymmetry": 0.7}, "Sb": {"Vzz_1e21_V_per_m2": -21.0, "asymmetry": 0.77, "Vzz_axis": "along b (towards a neighbouring Se)", "isotope": "121Sb", "quadrupole_coupling_size_MHz": 275, "highest_NQR_line_MHz": 75.7}, "Se1": {"Vzz_1e21_V_per_m2": 6.61, "asymmetry": 0.8}, "Se2": {"Vzz_1e21_V_per_m2": 5.9, "asymmetry": 0.78}}}, "structure": {"cell": {"a": 4.332, "b": 6.058, "c": 12.15}, "sites": [["Sn", "4i", 0, 0, 0.3342], ["Sb", "2a", 0, 0, 0], ["Se", "2d", 0.5, 0, 0.5], ["Se", "4j", 0.5, 0, 0.1617]], "relaxed_in": "r²SCAN+rVV10", "starting_structure": "a calculated one from the Alexandria database"}, "ground_state": {"method": "r²SCAN+rVV10", "program": "dft", "energy_above_hull_meV_per_atom": 133, "magnetic_order": "none"}, "notes_on_the_results": {"notes": ["By Löwdin's projections, Sb's p orbital along the axis of Vzz holds 1.06 electrons, and the two across it 0.82 each on average. These counts move charge from anions to cations, so they compare only between sites with like neighbours, and to about 0.03 electron. In our tests such counts followed large changes of a gradient, but not always those of about 10%.", "At Sn, Se1 and Se2, a coarser mesh of k-points may change the gradient by up to a quarter, or by 0.04 × 10²¹ V/m² where it is small."]}, "run_times": {"this_property": ["r²SCAN+rVV10 single point with electric field gradients, 2 runs (6 atoms): 8 s (1,280 k-points) and 19 s (2,560 k-points) on 16 vCPUs (Intel Xeon).", "r²SCAN+rVV10 single point (6 atoms, 512 k-points): 18 s on 4 vCPUs (AMD EPYC).", "Together these used 8.4 vCPU-minutes."]}}